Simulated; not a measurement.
{"formula": "PtAl", "space_group": "P2_13", "property": "relaxed structure and ground state", "method": {"name": "revPBE", "program": "dft", "in_general": "The crystal is relaxed with density functional theory in a plane-wave PAW code, using revPBE, a GGA functional, with spin. DFT starts from a learned potential's guess (PET-MAD or PET-OMat) where that lies near the starting structure, and from the starting structure too where the guess goes far. A few collinear magnetic orders are tried wherever a moment survives, and the relaxation keeps the starting symmetry unless such an order lowers it. All this is at 0 K, for perfectly ordered crystals, without zero-point energy, spin–orbit coupling, a Hubbard U or long-range dispersion forces."}, "values": {"volume_Å3_per_atom": 15.04, "density_g_per_cm3": 12.26, "formation_energy_eV_per_atom": -1.029, "band_gap_eV": 0.0, "magnetic_order": "none"}, "structure": {"cell": {"a": 4.937}, "sites": [["Pt", "4a", 0.0952, 0.0952, 0.0952], ["Al", "4a", 0.4059, 0.4059, 0.4059]], "relaxed_in": "revPBE", "starting_structure": "a calculated one from the Materials Project", "before_relaxation": {"space_group": "P2_13", "cell": {"a": 4.879}, "sites": [["Pt", "4a", 0.0949, 0.0949, 0.0949], ["Al", "4a", 0.406, 0.406, 0.406]]}}, "notes_on_the_results": {"notes": ["Relaxed PtAl: space group P2_13, 8 atoms in the primitive cell, 15.04 Å³ per atom, 12.26 g/cm³", "Neighbours: Pt has 7 Al (3 at 2.63, 3 at 2.64 and 1 at 2.66 Å) and 6 Pt at 3.05 Å. Al has 7 Pt (3 at 2.63, 3 at 2.64 and 1 at 2.66 Å) and 6 Al at 3.05 Å.", "Formation energy: −1.029 eV per atom, from fcc Pt (space group Fm-3m) and fcc Al (space group Fm-3m).", "Magnetism: no moments. No lower state came from starting with parallel spins.", "Band gap (revPBE): none, so it is a metal. Its electrons could fill whole bands, but these overlap the next by at least 1.17 eV. The density of states at the Fermi level, averaged over about 0.1 eV, is 0.18 per eV per atom."]}, "run_times": {"this_calculation": ["revPBE single point, 5 runs (8 atoms): from 6 s (250 k-points, light settings) to 10 s (686 k-points) on 4 vCPUs (Intel Xeon), summing to 38 s.", "revPBE relaxation (8 atoms, 432 k-points, 5 steps): 17 s on 4 vCPUs (Intel Xeon).", "revPBE single point with band energies (8 atoms, 432 k-points, bands at 139 k-points): 20 s on 4 vCPUs (Intel Xeon).", "Together these used 5.0 vCPU-minutes."]}}